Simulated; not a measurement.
{"formula": "La2Ni2InAl", "space_group": "Cm", "property": "orbital make-up of the electronic states", "method": {"name": "r²SCAN, with Löwdin's projections of the states", "program": "our DFT code", "known_error": "In our tests on 61 crystals, our DFT code and VASP agreed within 0.05 eV on a centre and 1 point on a share nine times in ten, but another choice of orbitals often changes a share by 10 to 60% of itself, and typically moves a centre by 0.1 eV, or by 0.3 for an early metal's d and 0.7 for a metal's p."}, "notes": ["Our DFT code projects the states on free atoms' orbitals, made orthogonal by Löwdin's method, and our own script averages over energy, so counts and shares are approximate.", "A shell's centre is the mean energy of the middle 80% of its filled states, over all its element's atoms, and its marks are the means around their 10% and 90% points. Its count includes its share of the bonds, so a formally empty shell has one too.", "Energies are from the Fermi level, and states are counted down to −12 eV, or −17 for La 5d, In 5s, In 5p and Al 3p. A shell may have gaps between its marks, so its centre is a mean and needn't be a level. Weight in a distant band can pull a mark far out, and the centre too.", "Densities of states are of both spins, and are converged to about 5%, except beside narrow peaks and in dips. Those at the Fermi level are averaged over about 0.1 eV, so beside a steep edge they take in its tail.", "The rest of the states lies in shells that aren't named, such as most elements' outer s, or in no orbital, as between the atoms. Most metals' empty p shells aren't projected on, so their neighbours' counts and shares take in part of that weight.", "The d shell of La is wide enough to take in part of the neighbours' states, so its weight in the filled states and at the Fermi level can be too high.", "The f shell of La is empty in the free atom, so its count is mixed in from other states, and its weight in the filled states and at the Fermi level depends much on the projection.", "These states are calculated without spin–orbit coupling, which would split In 5p."], "values": {"filled_shells": {"La 5d": {"electrons_per_atom": 2.3, "centre_eV": -2.35, "lower_mark_eV": -5.4, "upper_mark_eV": -0.5}, "La 4f": {"electrons_per_atom": 0.2, "centre_eV": -1.67, "lower_mark_eV": -3.3, "upper_mark_eV": -0.4}, "Ni 3d": {"electrons_per_atom": 8.9, "centre_eV": -2.11, "lower_mark_eV": -3.0, "upper_mark_eV": -1.2}, "In 5s": {"electrons_per_atom": 1.1, "centre_eV": -5.92, "lower_mark_eV": -7.0, "upper_mark_eV": -2.9}, "In 5p": {"electrons_per_atom": 2.2, "centre_eV": -2.12, "lower_mark_eV": -4.5, "upper_mark_eV": -0.6}, "Al 3p": {"electrons_per_atom": 2.2, "centre_eV": -2.28, "lower_mark_eV": -4.7, "upper_mark_eV": -0.6}}, "states_at_the_fermi_level_per_eV_per_atom": 0.49, "mean_states_per_eV_per_atom_in_ranges_from_the_fermi_level": {"−1.5 to 0 eV": 0.75, "−0.3 to 0 eV": 0.43, "0 to 0.3 eV": 0.63, "0 to 1.5 eV": 0.71}, "shares_at_the_fermi_level_percent": {"La 5d": 42, "Ni 3d": 22, "Al 3p": 8, "In 5p": 8, "La 4f": 4, "In 5s": 1, "the rest": 15}, "states_at_the_fermi_level_per_eV_per_atom_of_its_element": {"La 5d": 0.61, "La 4f": 0.059, "Ni 3d": 0.33, "In 5s": 0.026, "In 5p": 0.24, "Al 3p": 0.25}}, "structure": {"cell": {"a": 11.682, "b": 4.44, "c": 5.161, "beta": 101.43}, "sites": [["La", "2a", 0, 0, 0], ["La", "2a", 0.252, 0, 0.6372], ["Ni", "2a", 0.3127, 0, 0.1738], ["Ni", "2a", 0.9047, 0, 0.4284], ["In", "2a", 0.5308, 0, 0.5015], ["Al", "2a", 0.715, 0, 0.1332]], "relaxed_in": "r²SCAN", "starting_structure": "a calculated one from the Open Quantum Materials Database"}, "ground_state": {"method": "r²SCAN", "program": "our DFT code", "energy_above_hull_meV_per_atom": 17, "magnetic_order": "none"}, "notes_on_the_results": {"notes": ["Within 1.5 eV of the Fermi level the density of states, per eV and atom and averaged over about 0.1 eV, is highest (1.79) at the lower end of that range. Within 1.5 eV of the Fermi level it is lowest (0.42) at −0.20 eV."]}, "run_times": {"this_property": ["Our DFT code, r²SCAN single point with density of states (6 atoms, 567 k-points, 3,328-point k-mesh for the density of states): 60 s on 16 vCPUs (AMD EPYC)."]}}